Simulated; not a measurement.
{"formula": "CeGdGa2I2", "space_group": "P3m1", "property": "a calculation that gave no result", "of": {"calculation": "a calculation of field gradients", "settings": {"element": "I", "spin_orbit": false}}, "method": {"name": "a calculation of field gradients, for the crystal as relaxed in r²SCAN+rVV10", "program": "dft"}, "notes": ["The remaining notes are on the crystal's structure and ground state.", "r²SCAN leaves the 4f electron of trivalent Ce at the Fermi level, which can make an insulator a metal. A partly filled 4f shell has several states in r²SCAN, and a calculation can end in one that is up to 0.1 eV per atom above the lowest.", "Without a U, r²SCAN+rVV10 can turn an insulating oxide or halide with moments into a metal.", "r²SCAN+rVV10 can give a metal moments that are too large, or that the real one lacks, and can choose the wrong order."], "structure": {"cell": {"a": 4.239, "c": 11.654}, "sites": [["Ce", "1a", 0, 0, 0], ["Gd", "1a", 0, 0, 0.3547], ["Ga", "1b", "1/3", "2/3", 0.1543], ["Ga", "1c", "2/3", "1/3", 0.2083], ["I", "1b", "1/3", "2/3", 0.5261], ["I", "1c", "2/3", "1/3", 0.8181]], "relaxed_in": "r²SCAN+rVV10", "starting_structure": "a calculated one from the Open Quantum Materials Database"}, "ground_state": {"method": "r²SCAN+rVV10", "program": "dft", "energy_above_hull_meV_per_atom": 1, "magnetic_order": "antiferromagnetic"}, "notes_on_the_results": {"notes": ["The electrons settled in another state when they were calculated again.", "The remaining notes are on the crystal's structure and ground state.", "Spin–orbit coupling takes the ground state's density of states at the Fermi level from 0.07 to 0.00 per eV per atom."]}, "run_times": {"this_calculation": ["r²SCAN+rVV10 single point with electric field gradients, 4 runs (12 atoms, 120 k-points, spin-polarised): 4.7 to 13 min each on 16 vCPUs (Intel Xeon), summing to 37 min."]}}